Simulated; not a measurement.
{"formula": "Sc4Ni3", "space_group": "C2/m", "property": "electric field gradients and quadrupole couplings", "method": {"name": "r²SCAN", "program": "our DFT code", "known_error": "In our tests on 74 crystals, 83 quadrupole couplings of various elements lay typically 10% from the measured ones, and within 25% four times in five, though small ones can be far off."}, "notes": ["The gradients are for atoms at rest. Vzz is the tensor's principal value of largest size. A coupling is the size of eQVzz/h, for the isotope's tabulated quadrupole moment Q (Stone, IAEA, INDC(NDS)-0833, 2021). A site's number counts its element's sites in the structure's order."], "caution": "Some of these results are doubtful; see the notes after them.", "values": {"sites": {"Sc1": {"Vzz_1e21_V_per_m2": -3.45, "asymmetry": 0.65, "Vzz_axis": "towards a neighbouring Ni", "isotope": "45Sc", "quadrupole_coupling_size_MHz": 18.4, "highest_NQR_line_MHz": 3.76}, "Sc2": {"Vzz_1e21_V_per_m2": 5.25, "asymmetry": 0.11, "Vzz_axis": "at 81° to its shortest bond (to Ni)", "isotope": "45Sc", "quadrupole_coupling_size_MHz": 27.9, "highest_NQR_line_MHz": 5.98}, "Ni1": {"Vzz_1e21_V_per_m2": -5.31, "asymmetry": 0.64, "isotope": "61Ni", "quadrupole_coupling_size_MHz": 20.8, "highest_NQR_line_MHz": 11.1}, "Ni2": {"Vzz_1e21_V_per_m2": 4.11, "asymmetry": 0.95, "isotope": "61Ni", "quadrupole_coupling_size_MHz": 16.1, "highest_NQR_line_MHz": 9.19}}}, "structure": {"cell": {"a": 12.579, "b": 4.223, "c": 5.025, "beta": 105.94}, "sites": [["Sc", "4i", 0.1577, 0, 0.7908], ["Sc", "4i", 0.4047, 0, 0.7269], ["Ni", "2a", 0, 0, 0], ["Ni", "4i", 0.2237, 0, 0.3302]], "relaxed_in": "r²SCAN", "starting_structure": "a calculated one from the Alexandria database"}, "ground_state": {"method": "r²SCAN", "program": "our DFT code", "energy_above_hull_meV_per_atom": 83, "magnetic_order": "none"}, "notes_on_the_results": {"notes": ["The gradient at Ni1 and Ni2 is less sure than the known error says. In our repeats of gradients over 0.3 × 10²¹ V/m² that passed our other checks, our DFT code's and VASP's sizes differed by over a quarter at 17 of 48 sites of Ni and 12 of 44 of Ir, against 4% of all others.", "At Ni1 and Ni2, a coarser mesh of k-points may change the gradient by up to a quarter, or by 0.04 × 10²¹ V/m² where it is small.", "Where the asymmetry is near 1, Vzz's sign and axis say little."]}, "run_times": {"this_property": ["Our DFT code, r²SCAN single point with electric field gradients, 2 runs (7 atoms): 15 s (1,625 k-points) and 24 s (3,360 k-points) on 16 vCPUs (AMD EPYC)."]}}